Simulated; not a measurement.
{"formula": "MgGa2Te4", "space_group": "I-4", "property": "infrared spectrum", "method": {"name": "r²SCAN+rVV10, from the harmonic vibrations at Γ and the Born charges, with the response to a field in r²SCAN", "program": "dft", "known_error": "In our tests of r²SCAN on 200 measured infrared and Raman lines of 41 crystals, half of the frequencies were within 1.6% and nine in ten within 7%, soft ones worst, but no intensity was compared with a measurement."}, "notes": ["By symmetry, the optical modes are 3A, seen in Raman spectra alone; and 5B + 5E, seen in both Raman and infrared spectra.", "Only a few kinds of bond are examined in naming a mode's motion, so it may also stretch others.", "The lines are at their harmonic, transverse frequencies. Stability away from Γ wasn't calculated. Intensities are areas, averaged over directions and for a mole of the formula as it's written. A relative one has the largest as 100, and is null where symmetry forbids the line. Brackets give the direction of the field that is absorbed. Only the main shares of the kinetic energy are given.", "The values leave out spin–orbit coupling.", "The remaining notes are on the crystal's structure and ground state.", "The gap in r²SCAN+rVV10 is typically 20 to 30% too narrow, by our tests.", "With spin–orbit coupling a gap in r²SCAN+rVV10 is usually too narrow, so it needn't be nearer the real one than the gap without."], "structure": {"cell": {"a": 6.17, "c": 11.737}, "sites": [["Mg", "2a", 0, 0, 0], ["Ga", "2b", 0, 0, 0.5], ["Ga", "2c", 0, 0.5, 0.25], ["Te", "8g", 0.2274, 0.2487, 0.6369]], "relaxed_in": "r²SCAN+rVV10", "starting_structure": "a calculated one, made by putting other elements into a structure from the Materials Project or the Crystallography Open Database and relaxing it with the learned potential PET-OMat"}, "values": {"infrared_active_lines": 10, "strongest_line_cm-1": 244, "its_intensity_km_per_mol": 459, "total_intensity_km_per_mol": 1358, "highest_polar_longitudinal_frequency_cm-1": 272, "lines": [{"frequency_cm-1": 59, "symmetry": "E (⊥ c)", "relative_intensity": 1, "raman_active": true, "kinetic_energy": "Te 82%"}, {"frequency_cm-1": 78, "symmetry": "E (⊥ c)", "relative_intensity": 1, "raman_active": true, "kinetic_energy": "Te 71%, Ga 27%"}, {"frequency_cm-1": 80, "symmetry": "B (∥ c)", "relative_intensity": 2, "raman_active": true, "kinetic_energy": "Te 69%, Ga 20%"}, {"frequency_cm-1": 92, "symmetry": "B (∥ c)", "relative_intensity": 2, "raman_active": true, "kinetic_energy": "Te 74%, Ga 24%"}, {"frequency_cm-1": 99, "symmetry": "A", "relative_intensity": null, "raman_active": true, "kinetic_energy": "Te 100%"}, {"frequency_cm-1": 128, "symmetry": "A", "relative_intensity": null, "raman_active": true, "kinetic_energy": "Te 100%"}, {"frequency_cm-1": 141, "symmetry": "A", "relative_intensity": null, "raman_active": true, "kinetic_energy": "Te 100%"}, {"frequency_cm-1": 178, "symmetry": "B (∥ c)", "relative_intensity": 40, "raman_active": true, "kinetic_energy": "Ga 62%, Te 38%", "motion": "stretches Ga–Te"}, {"frequency_cm-1": 194, "symmetry": "E (⊥ c)", "relative_intensity": 49, "raman_active": true, "kinetic_energy": "Ga 63%, Te 36%", "motion": "stretches Ga–Te"}, {"frequency_cm-1": 208, "symmetry": "E (⊥ c)", "relative_intensity": 49, "raman_active": true, "kinetic_energy": "Ga 76%, Te 24%", "motion": "stretches Ga–Te"}, {"frequency_cm-1": 212, "symmetry": "B (∥ c)", "relative_intensity": 10, "raman_active": true, "kinetic_energy": "Ga 66%, Te 32%", "motion": "stretches Ga–Te"}, {"frequency_cm-1": 244, "symmetry": "E (⊥ c)", "relative_intensity": 100, "raman_active": true, "kinetic_energy": "Mg 88%", "motion": "stretches Mg–Te"}, {"frequency_cm-1": 260, "symmetry": "B (∥ c)", "relative_intensity": 40, "raman_active": true, "kinetic_energy": "Mg 82%", "motion": "stretches Mg–Te"}]}, "ground_state": {"method": "r²SCAN+rVV10", "program": "dft", "energy_above_hull_meV_per_atom": 0, "magnetic_order": "none"}, "notes_on_the_results": {"notes": ["The Born charges, as means over directions and each element's atoms, are 2.01 for Mg, 2.50 for Ga and −1.76 for Te. A line's dipole needn't follow from the mean Born charges, since their principal values run from −2.27 to −1.01 for Te."]}, "run_times": {"this_property": ["r²SCAN+rVV10 finite-difference Γ-point phonons with their ground state (7 atoms, 75 k-points): 3.0 min on 4 vCPUs (Intel Xeon Platinum 8488C).", "r²SCAN DFPT permittivity and Born charges with their ground state (7 atoms, 75 k-points, further k-points of its own for the field's response): 35 s on 4 vCPUs (AMD EPYC 9R45).", "Together these used 14 vCPU-minutes."]}}